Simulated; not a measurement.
{"formula": "Ti4W2Si3C3", "space_group": "C2/c", "property": "Bader charges", "method": {"name": "r²SCAN, with Bader's analysis of the density", "program": "our DFT code", "known_error": "In our tests on over 100 crystals, our DFT code's and VASP's mean charges of an element differed by 0.01 e in the median, and by about 0.3 e at most, in perchlorates, where our DFT code's match a calculation with all the electrons."}, "notes": ["A Bader charge is not an oxidation state: in a salt it's usually smaller, and in an alloy it also counts how the atoms share the space.", "Our own script averages the atoms' charges, and gives any maximum of the density on a bond between two like atoms of a non-metal or metalloid to those atoms.", "Electrons between the atoms, as in an electride, count as an atom's unless the density has a maximum there.", "The values leave out spin–orbit coupling."], "values": {"mean_charges_e": {"Ti": 1.52, "W": 0.91, "Si": -0.82, "C": -1.82}, "mean_basin_volumes_Å3": {"Ti": 9.1, "W": 14.0, "Si": 18.4, "C": 11.1}}, "structure": {"cell": {"a": 9.118, "b": 5.273, "c": 13.077, "beta": 103.5}, "sites": [["Ti", "8f", 0.115, 0.0808, 0.0967], ["Ti", "8f", 0.2167, 0.0854, 0.4034], ["W", "8f", 0.0566, 0.4142, 0.9122], ["Si", "4e", 0, 0.8835, 0.25], ["Si", "8f", 0.1502, 0.435, 0.2504], ["C", "4c", 0.25, 0.25, 0], ["C", "8f", 0.0851, 0.2448, 0.4999]], "relaxed_in": "r²SCAN", "starting_structure": "a calculated one from the Open Quantum Materials Database"}, "ground_state": {"method": "r²SCAN", "program": "our DFT code", "energy_above_hull_meV_per_atom": 81, "magnetic_order": "none"}, "run_times": {"this_property": ["Our DFT code, r²SCAN single point with Bader charges (24 atoms, 297 k-points): 65 s on 16 vCPUs (Intel Xeon)."]}}